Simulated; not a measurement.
{"formula": "MnTc2O8", "space_group": "C2/m", "property": "magnetocrystalline anisotropy and orbital moments", "method": {"name": "r²SCAN with spin–orbit coupling, in the projected form, by second variation", "program": "dft", "known_error": "On insulators with first-row d³ or high-spin d⁵ ions in our tests, it missed the measured anisotropy by up to 0.35 meV per magnetic atom. On eight of those in the DFT code, second variation missed by up to 0.13 meV, which was half of that crystal's measured value, and gave the wrong sign for one with a tiny anisotropy. r²SCAN has no unique form for spins that can tilt. On 60 random magnets with small cells, in the DFT code but with older PAW data and coarser k-meshes, the spin–orbit part in its multicollinear form, which we trust less, differed from the projected form's by a median of 21%, and had the other sign for 6. In the projected form, second variation came within 10% of self-consistent runs for 56 of the 58 of those that had both."}, "notes": ["The remaining notes are on the crystal's structure and ground state.", "Without a U, the gap in r²SCAN+rVV10 of a compound with moments on an open d shell can be several times too narrow.", "r²SCAN+rVV10 can choose the wrong magnetic order, or give one to a crystal that really has none."], "caution": "Some of these results are doubtful; see the notes after them.", "structure": {"cell": {"a": 9.768, "b": 5.844, "c": 5.44, "beta": 91.73}, "sites": [["Mn", "2a", 0, 0, 0], ["Tc", "4i", 0.3264, 0, 0.3052], ["O", "4i", 0.1497, 0, 0.2777], ["O", "4i", 0.3675, 0, 0.6094], ["O", "8j", 0.1126, 0.2547, 0.8305]], "relaxed_in": "r²SCAN+rVV10", "starting_structure": "a guess, made by putting other elements into another crystal's structure, and relaxing or resizing it with learned potentials"}, "values": {"anisotropy_constant_MJ_per_m3": 0.091, "anisotropy_energy_meV_per_magnetic_atom": 0.088, "easy_axis": "[1 0 −0.83]", "hard_axis": "[0.27 0 1]", "direction_is_clear_of_the_known_error": false, "orbital_moments_μB": {"spins along [1 0 −0.83]": {"Tc": -0.002}, "spins along b": {"Tc": 0.0}}}, "ground_state": {"method": "r²SCAN+rVV10", "program": "dft", "energy_above_hull_meV_per_atom": 2, "magnetic_order": "antiferromagnetic"}, "notes_on_the_results": {"notes": ["In the calculated order, spins are opposed in all of the Mn–Mn pairs at 5.44 Å and in all at 5.69 Å. The real crystal's pattern can be another.", "Spin–orbit coupling is added to the collinear state by second variation. In r²SCAN the spin moments within atomic spheres are Mn ±3.98 μB. Without spin–orbit coupling, and on a rough k-mesh, the gap is about 1.4 eV.", "The easiest direction comes out as [1 0 −0.83]. Spins along b cost 0.088 meV per magnetic atom more, and along [0.27 0 1], the hardest, 0.325. The barrier between the first two is K = 0.091 MJ/m³. In our tests on insulators semilocal functionals have missed by as much as this K, so which direction is easiest is in some doubt.", "In meV per magnetic atom, the energy along b less that along [1 0 −0.83] is made of +0.108 from spin–orbit coupling in second variation and −0.019 from the dipolar fields between the atoms (without a sample's shape). Half the change in each element's spin–orbit energy is Mn +0.060, Tc +0.051, O −0.004. That splits what two elements cause together equally between them, and would add up to the first part if second order were exact.", "Orbital moments are means over a site's atoms, projected on orthogonalised (Löwdin) atomic orbitals, in second variation, and positive where parallel to the atom's spin.", "The dipolar part is summed over the spin density of the run without spin–orbit coupling. It leaves out each atom's field on itself, taking an atom to be all the points that lie nearest to it.", "In its projected form, r²SCAN sees the spin density only along the direction that is being tested, so a tilt of the spins away from that direction has no exchange field.", "The finest k-mesh has 288 points, with a smearing of 0.05 eV. The directions are compared by their free energies at that smearing. The PAW data and the cutoff, of 594 eV, are the defaults of the DFT code.", "The anisotropy is for 0 K, and includes the dipolar energy. We haven't tested the orbital moments against measurements. The anisotropy belongs to the distorted crystal, and can be quite different in space group P-3m1, with which the relaxation began.", "The remaining notes are on the crystal's structure and ground state.", "The crystal's relaxation began in space group P-3m1 with 11 atoms in the primitive cell, and didn't keep that symmetry."]}, "run_times": {"this_property": ["r²SCAN single point (22 atoms, 36 k-points, spin-polarised): 37 s on 4 vCPUs (Intel Xeon).", "NumPy and SciPy, dipolar sum over the spin density: 28 s on 4 vCPUs (Intel Xeon).", "r²SCAN single point with force-theorem magnetic anisotropy, continued from the converged state, 2 runs (22 atoms, 36 k-points, spin-polarised): 2.3 min and 8.9 min (288-point k-mesh for the non-self-consistent bands) on 4 vCPUs (Intel Xeon).", "Together these used 49 vCPU-minutes."]}}